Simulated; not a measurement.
{"formula": "CdSiAsP", "space_group": "Cc", "property": "point defect", "of": {"defect": "interstitial H"}, "method": {"name": "r²SCAN supercell at one k-point, searched from several starting structures in PBEsol, corrected for its size, and set against HSE06's band edges", "program": "VASP 6.6.1, with our DFT code for the band edges and the permittivity, and pydefect 0.10.1 for the correction", "known_error": "Hydrogen's levels were 0.07 eV from measured ones on average in eight semiconductors; formation energies were 0.5 eV off for Schottky and Frenkel pairs, nearly all in halides, and a like calculation of neutral oxygen vacancies was 0.8 eV off."}, "notes": ["Charges from +1 to −1 were calculated, in a supercell of 48 atoms whose images lie 10.6 Å apart. There, at one mean-value k-point, away from Γ, VASP relaxed eleven defect structures with PBEsol, and then, with r²SCAN, the best at each charge that the defect held. A relaxation stops, often at its first step in the second functional, once it is predicted to gain under 4 meV more in the first or 8 meV in the second, and that gain is counted. One that runs out of steps may have up to 50 meV left. The size correction (after Kumagai and Oba) uses a static permittivity of 12.5 to 13.2 by axis.", "H₂ is taken as no richer than at 1000 K and 1 bar, and all else is at 0 K.", "Only its likeliest places were calculated, so a lower one may have been missed. Only the nearest neighbours are listed, so longer bonds may be left out.", "The remaining notes are on the crystal's structure and ground state.", "The gap in r²SCAN is typically 20 to 30% too narrow, by our tests."], "structure": {"cell": {"a": 8.217, "b": 8.213, "c": 6.694, "beta": 127.05}, "sites": [["Cd", "4a", 0, 0.1332, 0], ["Si", "4a", 0.0128, 0.38, 0.5], ["As", "4a", 0.1545, 0.1443, 0.7493], ["P", "4a", 0.1121, 0.3991, 0.251]], "relaxed_in": "r²SCAN", "starting_structure": "a calculated one from the Open Quantum Materials Database"}, "values": {"host_band_gap_eV": 1.82, "stable_charges": [1, -1], "transition_levels": [{"charges": "+1/-1", "above_valence_band_eV": 1.1, "below_conduction_band_eV": 0.72}], "formation_energy_with_fermi_level_at_valence_band_top_eV": {"+1": 0.66, "-1": 2.86}, "formation_energy_with_fermi_level_in_mid_gap_eV": 1.57, "growth_for_these_energies": {"favours_the_defect": "most", "chemical_potentials_from_elements_at_0_K_eV": {"H": -0.71}, "in_equilibrium_with": ["H₂ gas at 1000 K and 1 bar"]}}, "ground_state": {"method": "r²SCAN", "program": "our DFT code", "energy_above_hull_meV_per_atom": 3, "magnetic_order": "none"}, "notes_on_the_results": {"notes": ["Aligned by the mean electrostatic potential, HSE06's valence-band top lies 0.24 eV below r²SCAN's, and its conduction-band bottom 0.11 eV above r²SCAN's, whose gap is 1.46 eV with the supercell's settings. Unless it is said below, a deep level stays put while those edges move, so its depth changes by that edge's shift.", "The level (+1/−1) takes more than one electron at once (negative U), and there the charge 0 lies 0.69 eV higher by a hydrogen-like estimate.", "At a charge of +1, it has 1 P at 1.43 Å. At a charge of −1, it has 1 Si at 1.51 Å."]}, "run_times": {"this_property": ["Our DFT code, r²SCAN single point (8 atoms, 60 k-points): 10 s on 4 vCPUs (AMD EPYC).", "Our DFT code, HSE06 single point with band energies (8 atoms, 80 k-points, bands at 4 k-points): 86 s on 16 vCPUs (AMD EPYC).", "Our DFT code, r²SCAN single point with band energies (8 atoms, 5×5×5 k-mesh, bands at 4 k-points): 13 s on 4 vCPUs (AMD EPYC).", "Our DFT code, r²SCAN DFPT Γ-point phonons, permittivity and Born charges with their ground state (8 atoms, 128 k-points, further k-points of its own for the field's response): 90 s on 16 vCPUs (AMD EPYC).", "pydefect, finite-size charge corrections, 11 runs: 2 to 3 s each on 4 vCPUs (AMD EPYC), summing to 23 s.", "Its runs, timed or not, include those on the perfect crystal, and any on an element, but not those behind its hull of competing phases."]}}